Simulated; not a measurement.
{"formula": "CsTlZnI4", "space_group": "P2_1/m", "property": "Bader charges", "method": {"name": "r²SCAN+rVV10, with Bader's analysis of the density", "program": "our DFT code", "known_error": "In our tests on over 100 crystals, our DFT code's and VASP's mean charges of an element differed by 0.01 e in the median, and by about 0.3 e at most, in perchlorates, where our DFT code's match a calculation with all the electrons."}, "notes": ["A Bader charge is not an oxidation state: in a salt it's usually smaller, and in an alloy it also counts how the atoms share the space.", "Our own script averages the atoms' charges, and gives any maximum of the density on a bond between two like atoms of a non-metal or metalloid to those atoms.", "The values leave out spin–orbit coupling.", "The remaining notes are on the crystal's structure and ground state.", "Without spin–orbit coupling, the gap in r²SCAN+rVV10 of a halide of Tl or Pb is typically about 10% too narrow.", "With spin–orbit coupling a gap in r²SCAN+rVV10 is usually too narrow, so it needn't be nearer the real one than the gap without."], "structure": {"cell": {"a": 7.098, "b": 8.081, "c": 10.961, "beta": 113.19}, "sites": [["Cs", "2e", 0.2073, 0.25, 0.416], ["Tl", "2e", 0.3088, 0.25, 0.964], ["Zn", "2e", 0.6759, 0.25, 0.7954], ["I", "2e", 0.8848, 0.25, 0.6474], ["I", "2e", 0.8913, 0.25, 0.0502], ["I", "4f", 0.444, 0.5123, 0.7403]], "relaxed_in": "r²SCAN+rVV10", "starting_structure": "a calculated one from the Alexandria database"}, "values": {"mean_charges_e": {"Cs": 0.84, "Tl": 0.64, "Zn": 0.79, "I": -0.57}, "mean_basin_volumes_Å3": {"Cs": 41.3, "Tl": 32.9, "Zn": 14.7, "I": 50.0}}, "ground_state": {"method": "r²SCAN+rVV10", "program": "our DFT code", "energy_above_hull_meV_per_atom": 0, "magnetic_order": "none"}, "run_times": {"this_property": ["Our DFT code, r²SCAN+rVV10 single point with Bader charges (14 atoms, 72 k-points): 26 s on 16 vCPUs (Intel Xeon)."]}}